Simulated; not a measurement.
{"formula": "Ti2CuSb3", "space_group": "P-4m2", "property": "electric field gradients and quadrupole couplings", "method": {"name": "r²SCAN", "program": "dft", "known_error": "In our tests on 74 crystals, none a known magnet or with a U, 83 quadrupole couplings lay typically 10% from the measured ones, but small ones can be far off, and in four salts with nearly degenerate d orbitals Fe's Mössbauer splittings were mostly 1.6 to 3 times too large."}, "notes": ["The gradients are for atoms at rest. Vzz is the tensor's principal value of largest size. A coupling is the size of eQVzz/h, for the isotope's tabulated quadrupole moment Q (Stone, IAEA, INDC(NDS)-0833, 2021). A site's number counts its element's sites in the structure's order.", "Spin–orbit coupling is left out, which can move the gradients at and beside Sb. In our tests it moved some heavy elements' by next to nothing, and Bi's in Bi₂Se₃ by over half.", "The gradients are those of the magnetic state, whose order, uneven filling of the orbitals or slight distortion can give a site a gradient or an asymmetry that the structure's symmetry forbids. Where it makes a site's atoms differ, the largest is given. An NQR line leaves out the hyperfine field of that order, which would split it."], "caution": "Some of these results are doubtful; see the notes after them.", "values": {"sites": {"Ti": {"Vzz_1e21_V_per_m2": -0.65, "asymmetry": 0.63, "isotope": "49Ti", "quadrupole_coupling_size_MHz": 3.86, "highest_NQR_line_MHz": 0.793}, "Cu": {"Vzz_1e21_V_per_m2": 1.92, "asymmetry": 0.0, "Vzz_axis": "along c", "isotope": "63Cu", "quadrupole_coupling_size_MHz": 10.2, "highest_NQR_line_MHz": 5.11}, "Sb1": {"Vzz_1e21_V_per_m2": -12.3, "asymmetry": 0.0, "isotope": "121Sb", "quadrupole_coupling_size_MHz": 161, "highest_NQR_line_MHz": 48.4}, "Sb2": {"Vzz_1e21_V_per_m2": 9.95, "asymmetry": 0.32, "isotope": "121Sb", "quadrupole_coupling_size_MHz": 131, "highest_NQR_line_MHz": 38.4}}}, "structure": {"cell": {"a": 3.782, "c": 8.285}, "sites": [["Ti", "2g", 0, 0.5, 0.2631], ["Cu", "1a", 0, 0, 0], ["Sb", "1b", 0.5, 0.5, 0], ["Sb", "2g", 0, 0.5, 0.6249]], "relaxed_in": "r²SCAN", "starting_structure": "a calculated one from the Materials Project"}, "ground_state": {"method": "r²SCAN", "program": "dft", "energy_above_hull_meV_per_atom": 71, "magnetic_order": "ferromagnetic", "kind_of_order_is_decided_in_this_method": false}, "notes_on_the_results": {"notes": ["By Löwdin's projections, Cu's d orbitals hold 9.73 electrons, and dxy + dx²−y² − (dxz + dyz)/2 − dz² is −0.04, with z along the axis of Vzz. These counts move charge from anions to cations, so they compare only between sites with like neighbours, and to about 0.03 electron. A positive imbalance makes Vzz more positive, but uneven p orbitals, which aren't counted, often outweigh it.", "At Ti, Sb1 and Sb2, a coarser mesh of k-points may change the gradient by up to a quarter, or by 0.04 × 10²¹ V/m² where it is small.", "The remaining notes are on the crystal's structure and ground state.", "The magnetic order is undecided, since the lowest states are too close to rank with confidence. DFT often gives a metal weak moments that the real one lacks, so this one's may not be real."]}, "run_times": {"this_property": ["r²SCAN single point with electric field gradients, 2 runs (6 atoms, spin-polarised): 66 s (3,150 k-points) and 82 s (1,568 k-points) on 16 vCPUs (AMD EPYC).", "r²SCAN single point (6 atoms, 784 k-points, spin-polarised): 1.8 min on 4 vCPUs (AMD EPYC).", "Together these used 47 vCPU-minutes."]}}